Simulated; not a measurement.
{"formula": "KPF6", "space_group": "R-3", "property": "band gap", "method": {"name": "HSE06, without phonons or spin–orbit coupling, but for the values that name the coupling", "program": "dft"}, "structure": {"cell": {"a": 7.142, "c": 7.031}, "sites": [["K", "3a", 0, 0, 0], ["P", "3b", 0, 0, 0.5], ["F", "18f", 0.0707, 0.2092, 0.6337]], "relaxed_in": "r²SCAN", "starting_structure": "a calculated one from the Materials Project"}, "values": {"band_gap_eV": 10.07, "gap_type": "direct", "valence_top_at": "Γ", "conduction_bottom_at": "Γ", "least_direct_gap_eV": 10.07, "band_gap_with_spin_orbit_eV": 10.07}, "ground_state": {"method": "r²SCAN", "program": "dft", "energy_above_hull_meV_per_atom": 0, "band_gap_eV": 8.61, "magnetic_order": "none"}, "notes_on_the_results": {"notes": ["Spin–orbit coupling doesn't change the gap in r²SCAN on this structure, and so is taken not to change HSE06's."], "on_the_method": {"known_error": "In our tests on 19 halides to which it gave over 6 eV, HSE06 was 2 eV narrower than the measured gap on average."}}, "run_times": {"this_property": ["HSE06 single point with band energies (8 atoms, 54 k-points, bands at 2 k-points): 10 s on 16 vCPUs (AMD EPYC).", "r²SCAN+SOC single point with band energies (8 atoms, 100 k-points, with a search for the band edges over many further k-points): 11 s on 16 vCPUs (AMD EPYC).", "Together these used 5.6 vCPU-minutes.", "Of these, the runs added for a study of the band edges with spin–orbit coupling (methods run: r²SCAN+SOC) used 2.9 vCPU-minutes.", "A calculation may also rest on runs that weren't added for it."]}}